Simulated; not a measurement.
{"formula": "Ba2SrInO", "space_group": "P4/mmm", "property": "electric field gradients and quadrupole couplings", "method": {"name": "r²SCAN+rVV10", "program": "dft", "known_error": "In our tests on 74 crystals, none a known magnet or with a U, 83 quadrupole couplings lay typically 10% from the measured ones, but small ones can be far off, and in four salts with nearly degenerate d orbitals Fe's Mössbauer splittings were mostly 1.6 to 3 times too large."}, "notes": ["The gradients are for atoms at rest. Vzz is the tensor's principal value of largest size. A coupling is the size of eQVzz/h, for the isotope's tabulated quadrupole moment Q (Stone, IAEA, INDC(NDS)-0833, 2021).", "Spin–orbit coupling is left out, which can move the gradients at and beside In. In our tests it moved some heavy elements' by next to nothing, and Bi's in Bi₂Se₃ by over half.", "The gradients are those of the magnetic state, whose order, uneven filling of the orbitals or slight distortion can give a site a gradient or an asymmetry that the structure's symmetry forbids. Where it makes a site's atoms differ, the largest is given. An NQR line leaves out the hyperfine field of that order, which would split it."], "caution": "Some of these results are doubtful; see the notes after them.", "values": {"sites": {"Ba": {"Vzz_1e21_V_per_m2": -9.49, "asymmetry": 0.34, "isotope": "137Ba", "quadrupole_coupling_size_MHz": 54.2, "highest_NQR_line_MHz": 27.6}, "Sr": {"Vzz_1e21_V_per_m2": -12.1, "asymmetry": 0.0, "isotope": "87Sr", "quadrupole_coupling_size_MHz": 89.3, "highest_NQR_line_MHz": 14.9}, "In": {"Vzz_1e21_V_per_m2": 13.8, "asymmetry": 0.0, "Vzz_axis": "along c", "isotope": "115In", "quadrupole_coupling_size_MHz": 257, "highest_NQR_line_MHz": 42.8}, "O": {"Vzz_1e21_V_per_m2": null}}}, "structure": {"cell": {"a": 5.538, "c": 5.075}, "sites": [["Ba", "2e", 0, 0.5, 0.5], ["Sr", "1a", 0, 0, 0], ["In", "1c", 0.5, 0.5, 0], ["O", "1b", 0, 0, 0.5]], "relaxed_in": "r²SCAN+rVV10", "starting_structure": "a calculated one from the Alexandria database"}, "ground_state": {"method": "r²SCAN+rVV10", "program": "dft", "energy_above_hull_meV_per_atom": 31, "magnetic_order": "antiferromagnetic"}, "notes_on_the_results": {"notes": ["In 10²¹ V/m², Vzz comes out as −0.15 (asymmetry 0.00) at O. That isn't given as a value, since it changes much with the k-points.", "At In, a coarser mesh of k-points changes the gradient by 20%.", "By Löwdin's projections, In's p orbital along the axis of Vzz holds 0.62 electrons, and the two across it 0.88 each on average. These counts move charge from anions to cations, so they compare only between sites with like neighbours, and to about 0.03 electron. In our tests such counts followed large changes of a gradient, but not always those of about 10%.", "At Ba and Sr, a coarser mesh of k-points may change the gradient by up to a quarter, or by 0.04 × 10²¹ V/m² where it is small.", "The remaining notes are on the crystal's structure and ground state.", "Only some starts reach its moments, and DFT often gives such a metal moments that the real one lacks, so this one's may not be real."]}, "run_times": {"this_property": ["r²SCAN+rVV10 single point with electric field gradients, 2 runs (10 atoms, spin-polarised): 21 s (576 k-points) and 27 s (1,280 k-points) on 16 vCPUs (AMD EPYC).", "r²SCAN+rVV10 single point, 2 runs (10 atoms, 294 k-points, spin-polarised): 31 to 35 s each on 16 vCPUs (Intel Xeon).", "Together these used 30 vCPU-minutes."]}}